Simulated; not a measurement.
{"formula": "MgTe", "space_group": "P6_3mc", "property": "the band gap in LAK, TASK, mTASK or HLE17, semilocal stand-ins for a hybrid", "method": {"name": "a meta-GGA made for gaps, starting from the crystal as relaxed in r²SCAN+rVV10", "program": "VASP 6.6.1", "settings": {"functional": "LAK"}, "run_in": "LAK", "in_general": "Each meta-GGA is self-consistent on the ground state's structure and magnetic order, without spin–orbit coupling. In our tests against measured gaps, mean errors for s–p semiconductors and wide-gap insulators were: TASK +0.1 and −0.5 eV, mTASK +0.4 and +0.5, LAK −0.2 and −2.4, HLE17 −0.3 and −1.7, and r²SCAN −0.6 and −2.5. All were low for oxides with empty d shells, and TASK averaged −0.7 in oxides and fluorides. VASP gives the levels, and our own scripts find the band edges. Any check in GPAW calls Libxc through a wrapper of our own for LAK and HLE17, and makes some of its PAW files afresh."}, "structure": {"cell": {"a": 4.559, "c": 7.426}, "sites": [["Mg", "2b", "1/3", "2/3", 0], ["Te", "2b", "1/3", "2/3", 0.3762]], "relaxed_in": "r²SCAN+rVV10", "starting_structure": "a measured one from the Crystallography Open Database"}, "values": {"band_gap_in_LAK_in_eV": 3.48, "excess_of_the_least_direct_gap_over_the_band_gap_in_LAK_in_eV": 0}, "notes_on_the_results": {"notes": ["Band gap in LAK, by VASP, on the structure that r²SCAN+rVV10 gave: 3.48 eV, direct, at Γ.", "Band gap in r²SCAN+rVV10 itself, by our DFT code in the ground state: 3.16 eV, direct, at Γ."]}, "run_times": {"this_calculation": ["VASP, LAK ground state and band-edge search (4 atoms, 75 k-points): 51 s on 16 vCPUs (AMD EPYC)."]}}